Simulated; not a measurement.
{"formula": "LiBa2ReN4", "space_group": "P2_1/m", "property": "quasiparticle band gap", "method": {"name": "G₀W₀ from r²SCAN, without phonons or spin–orbit coupling, but for the values that name the coupling", "program": "dft", "known_error": "In our tests on nine chalcogenides, nitrides and silicides of early transition metals, G₀W₀ from r²SCAN missed the measured gap by 0.15 eV on average, and was usually too wide."}, "notes": ["For the gap with spin–orbit coupling, each band edge is moved as the coupling moves it in r²SCAN.", "Excitons absorb light below this gap: by some tens of meV in a covalent semiconductor, by up to several tenths of an eV in an oxide, and by 1 to 4 eV where molecular ions or separate groups, such as NO₂⁻ or VO₄³⁻, hold them.", "The DFT code gives the quasiparticle levels, and our own scripts extrapolate them in plane waves and k-points and interpolate them onto a denser mesh of k-points.", "Coordinates of k are in the reciprocal axes of the conventional cell."], "caution": "Some of these results are doubtful; see the notes after them.", "structure": {"cell": {"a": 6.54, "b": 6.002, "c": 7.485, "beta": 109.71}, "sites": [["Li", "2e", 0.15, 0.25, 0.3644], ["Ba", "2e", 0.6912, 0.25, 0.4217], ["Ba", "2e", 0.7647, 0.25, 0.946], ["Re", "2e", 0.2073, 0.25, 0.7861], ["N", "2e", 0.3727, 0.25, 0.0337], ["N", "2e", 0.3793, 0.25, 0.6343], ["N", "4f", 0.032, 0.0077, 0.7347]], "relaxed_in": "r²SCAN", "starting_structure": "a calculated one from the Materials Project"}, "values": {"band_gap_eV": 3.19, "gap_type": "indirect, but nearly direct", "valence_top_at": "zone-boundary point k = (0.5, 0, −0.5)", "conduction_bottom_at": "Γ", "least_direct_gap_eV": 3.2, "least_direct_gap_at": "Γ", "numerical_error_eV": 0.07, "quasiparticle_weight_at_valence_top": 0.75, "quasiparticle_weight_at_conduction_bottom": 0.81, "gap_between_the_same_states_in_r²SCAN_eV": 2.19, "gap_between_the_same_states_with_bare_exchange_eV": 9.1, "band_gap_with_spin_orbit_eV": 3.19, "least_direct_gap_with_spin_orbit_eV": 3.2}, "ground_state": {"method": "r²SCAN", "program": "dft", "energy_above_hull_meV_per_atom": 0, "band_gap_eV": 2.19, "band_gap_with_spin_orbit_eV": 2.19, "magnetic_order": "none"}, "notes_on_the_results": {"notes": ["Other k-points, in another valley or along a flat band, lie so near an edge in energy that whether the gap is direct is too close to tell. Taken at face value, the valence band is 0.01 eV lower at Γ than at the zone-boundary point k = (0.5, 0, −0.5).", "In r²SCAN the valence-band top is at Γ, where G₀W₀'s band is too near its own top to tell which is higher.", "On 27 k-points, with the screening and the empty bands cut off at 100 eV, G₀W₀'s gap is an unconverged 2.92 eV. Extrapolating the mesh, from 12 and 27 points, changes that by 0.00 eV. Extrapolating the basis, by runs with harder PAW files and cutoffs of up to 260 eV on a coarser mesh, and by a remainder that is fitted to higher cutoffs in small cells, changes it by +0.27 eV. An edge lies between the mesh's points, where the correction is interpolated. The numerical error is about ±0.07 eV, mostly from the basis.", "Spin–orbit coupling changes r²SCAN's gap by under 0.02 eV."]}, "run_times": {"this_property": ["G₀W₀@r²SCAN quasiparticle energies with their ground state, 4 runs (16 atoms): from 7 s (2 k-points, 686 bands, 100 eV screening cutoff) to 51 s (2 k-points, 1,403 bands, 165 eV screening cutoff) on 4 vCPUs, summing to 1.8 min.", "G₀W₀@r²SCAN quasiparticle energies with their ground state, 2 runs (16 atoms): 18 s (3×3×3 k-mesh, 686 bands, 100 eV screening cutoff) and 26 s (2 k-points, 2,705 bands, 260 eV screening cutoff) on 16 vCPUs (AMD EPYC).", "r²SCAN single point with band energies, 2 runs (16 atoms, 36 k-points): 5 s (bands at 2 k-points) and 7 s (bands at 12 k-points) on 4 vCPUs (AMD EPYC).", "r²SCAN+SOC single point with band energies (16 atoms, 36 k-points, with a search for the band edges over many further k-points): 11 s on 16 vCPUs (AMD EPYC).", "Together these used 23 vCPU-minutes."]}}